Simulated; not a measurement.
{"guest": "O", "face": "RhAl(110)", "about": "O in place of Al, from the face inwards. That bears on whether it gathers at the face of a growing film of RhAl, or is buried in it. The face was cut from the crystal with a = 2.99 Å, with Al and Rh outermost.", "method": "Plane-wave PAW DFT in VASP 6.6.1, with its usual datasets at 450 eV. rev-vdW-DF2 made the structures, from the proposals of the learned potential PET-MAD. RPBE, BEEF-vdW and r²SCAN+rVV10 are single points on those, with all lengths scaled to each one's own lattice. The face is an ideal one, in a small cell with no other defect, and energies are electronic unless they say otherwise. The slab is Al36Rh36, 10.7 Å thick with its lowest 24 atoms held, in a cell of 0.76 nm² by 24.1 Å. Its k-mesh is 3×3 for structures and 4×4 shifted for energies, which are extrapolated from a Gaussian smearing of 0.2 eV, and have a dipole correction. The slab's runs have no spin, and each state was tested for a magnet from one start in rev-vdW-DF2. Against rev-vdW-DF2's, lengths are +1.1% in RPBE, +0.7% in BEEF-vdW, -0.5% in r²SCAN+rVV10. The guest is counted from H2O less H2, in the gas, and the atom that it replaces from solid Al, which needn't be in equilibrium with this compound.", "search": "One Al atom was replaced in each of 3 of its planes. At each site, PET-MAD relaxed 32 starts up to 1.5 Å off the site, and DFT the lowest one or two that stayed within 2.4 Å of it and left the other atoms on theirs. Any structure in which whole planes of the film had slid was set aside, even if lower, since these values are for the unfaulted film. The guest may be lower between the atoms, on top of the face, or where a neighbour has filled the site, none of which is sought here, and nor is any barrier.", "known_errors": ["Our check against measurements, mostly quoted ones, had only lone atoms in pure metals, with no halogen and only two on a lattice site. It added the interstitials' zero-point energies. For the deepest H's energy against the enthalpy of solution in the bulk, in 14 cases (H), rev-vdW-DF2 was off by a mean 0.11 eV (24% of their mean size), and by 21% in the changes between them, which met our mark. The first figure is 42% in RPBE, 52% in BEEF-vdW and 23% in r²SCAN+rVV10. For the face's state against the deepest, beside the enthalpy of segregation, in 15 cases (C, S, Si and H), rev-vdW-DF2 was off by a mean 0.29 eV (23% of their mean size), and by 56% in the changes between them, which missed our mark. The first figure is 25% in RPBE, 25% in BEEF-vdW and 30% in r²SCAN+rVV10. Those on a lattice site were off by 0.70 eV (50%) and 0.75 eV (79%), against measurements that we had marked beforehand as weak.", "In random samples, the differences between a case's states and tops moved by a mean 0.01 eV (1% of their mean size) and at most 0.10 eV, in 174 cases, with two more k-points each way in rev-vdW-DF2. Lone atoms' formation energies then moved by a mean 0.01 eV (1% of their mean size) and at most 0.14 eV, in 171 cases. The Bader charges' grid wasn't tested.", "Our DFT code, a second code with its own datasets, differed on the energies between states and tops by a mean 0.02 eV (1% of their mean size) and at most 0.14 eV, in 122 cases, and in r²SCAN+rVV10 by a mean 0.02 eV (1% of their mean size) and at most 0.15 eV, in 122 cases. It didn't repeat the formation energies.", "On lattice sites, a larger slab moved those differences in rev-vdW-DF2 by a mean 0.11 eV (13% of their mean size) and at most 0.53 eV, in 18 cases, and the formation energies by a mean 0.09 eV (5% of their mean size) and at most 0.59 eV, in 20 cases.", "Between the atoms, a larger slab moved those differences in rev-vdW-DF2 by a mean 0.08 eV (4% of their mean size) and at most 0.37 eV, in 9 cases, and the formation energies by a mean 0.05 eV (4% of their mean size) and at most 0.20 eV, in 9 cases.", "With three times the starts, on the same potential, 1 of 119 states and 1 of 15 tops were new or over 0.05 eV lower."], "sites": [{"site_under_the_outermost_atoms_Å": 0.0, "the_guest_lies": "beside or over the vacancy, rather than in it", "formation_energy_eV": {"rev-vdW-DF2": 2.99, "RPBE": 3.09, "BEEF-vdW": 2.77, "r²SCAN+rVV10": 3.09, "range": "0.32 eV, 11% of their mean size", "signs": "agree"}, "energy_over_that_at_4.3_Å_eV": {"rev-vdW-DF2": -2.2, "RPBE": -2.42, "BEEF-vdW": -2.46, "r²SCAN+rVV10": -2.44, "range": "0.26 eV, 11% of their mean size", "signs": "agree"}, "in_rev-vdW-DF2": {"move_off_the_site_Å": 1.65, "height_over_the_clean_face's_outermost_atoms_Å": 0.62, "nearest_neighbours_Å": {"Al": [1.75]}, "bader_charge_e": -1.19, "largest_move_of_a_film_atom_Å": 0.21, "it_and_its_neighbours_Å": "O 0.00 0.00 0.62; Al 0.55 -1.57 0.05"}}, {"site_under_the_outermost_atoms_Å": 2.2, "the_guest_lies": "beside or over the vacancy, rather than in it", "formation_energy_eV": {"rev-vdW-DF2": 5.53, "RPBE": 5.83, "BEEF-vdW": 5.53, "r²SCAN+rVV10": 5.84, "range": "0.31 eV, 5% of their mean size", "signs": "agree"}, "energy_over_that_at_4.3_Å_eV": {"rev-vdW-DF2": 0.34, "RPBE": 0.32, "BEEF-vdW": 0.31, "r²SCAN+rVV10": 0.31, "range": "0.03 eV, 9% of their mean size", "signs": "agree"}, "in_rev-vdW-DF2": {"move_off_the_site_Å": 1.35, "height_over_the_clean_face's_outermost_atoms_Å": -2.08, "nearest_neighbours_Å": {"Al": [1.82], "Rh": [2.02, 2.16, 2.17]}, "bader_charge_e": -1.1, "largest_move_of_a_film_atom_Å": 0.18, "it_and_its_neighbours_Å": "O 0.00 0.00 -2.08; Al 0.61 -1.71 -2.17; Rh 0.04 -0.09 -0.06; Rh -1.99 -0.82 -2.29; Rh 2.07 0.61 -2.30"}}, {"site_under_the_outermost_atoms_Å": 4.3, "the_guest_lies": "beside or over the vacancy, rather than in it", "formation_energy_eV": {"rev-vdW-DF2": 5.19, "RPBE": 5.5, "BEEF-vdW": 5.23, "r²SCAN+rVV10": 5.53, "range": "0.34 eV, 6% of their mean size", "signs": "agree"}, "in_rev-vdW-DF2": {"move_off_the_site_Å": 1.43, "height_over_the_clean_face's_outermost_atoms_Å": -3.3, "nearest_neighbours_Å": {"Al": [1.8], "Rh": [2.15, 2.15, 2.19, 2.2]}, "bader_charge_e": -1.17, "largest_move_of_a_film_atom_Å": 0.23, "it_and_its_neighbours_Å": "O 0.00 0.00 -3.30; Al 1.19 0.42 -2.02; Rh -0.43 -1.84 -2.28; Rh -1.49 1.16 -2.27; Rh 1.56 -1.11 -4.37; Rh 0.53 1.85 -4.37"}}], "doubts": ["Some of these results are doubtful; see the notes after them."], "notes_on_the_results": {"doubts": ["The state at 0.0 Å isn't the lowest that was found. A structure with the guest over 2.4 Å from the site lies 0.11 eV lower, in rev-vdW-DF2 on the structures' mesh, and such structures weren't sought for themselves.", "The state at 2.2 Å isn't the lowest that was found. A structure with the guest over 2.4 Å from the site lies 2.27 eV lower, in rev-vdW-DF2 on the structures' mesh, and such structures weren't sought for themselves."]}, "run_times": ["rev-vdW-DF2 single points on a crystal at several volumes in VASP, 2 runs (1 to 2 atoms): 364 to 419 s each on 16 vCPUs (AMD EPYC).", "RPBE single points on a crystal at several volumes in VASP, 2 runs (1 to 2 atoms): 19 to 27 s each on 16 vCPUs (AMD EPYC).", "BEEF-vdW single points on a crystal at several volumes in VASP, 2 runs (1 to 2 atoms): 347 to 402 s each on 16 vCPUs (AMD EPYC).", "r²SCAN+rVV10 single points on a crystal at several volumes in VASP, 2 runs (1 to 2 atoms): 100 to 111 s each on 16 vCPUs (AMD EPYC).", "a search with the learned potential PET-MAD, 4 runs (72 atoms): 47 to 123 s each on 16 vCPUs (AMD EPYC).", "rev-vdW-DF2 relaxation of a slab in VASP, with the learned potential PET-MAD choosing the steps, 9 runs (72 atoms): 720 to 1,389 s each on 16 vCPUs (AMD EPYC, Intel Xeon).", "rev-vdW-DF2 single point on a slab in VASP, with Bader's charges by critic2, 4 runs (72 atoms): 408 to 793 s each on 16 vCPUs (AMD EPYC).", "RPBE, BEEF-vdW and r²SCAN+rVV10 single points on a slab in VASP, 4 runs (72 atoms): 3,312 to 4,054 s each on 16 vCPUs (AMD EPYC, Intel Xeon).", "rev-vdW-DF2 test for spin in VASP, 4 runs (72 atoms): 2,430 to 11,924 s each on 16 vCPUs (AMD EPYC, Intel Xeon).", "rev-vdW-DF2 relaxation of a molecule, and its single points in four functionals, in VASP, 2 runs (2 to 3 atoms): 132 to 209 s each on 16 vCPUs (AMD EPYC)."]}